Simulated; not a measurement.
{"formula": "La2NiSnO6", "space_group": "P2_1/c", "property": "band gap and magnetic moments under pressure", "method": {"name": "r²SCAN+U (U = 2.4 eV on Ni), from cells of slightly less and more volume with the shape and atoms relaxed, at 0 K", "program": "dft", "known_error": "In our tests of r²SCAN on nine mostly stiff crystals without moments, the gap's dE/d ln V was on average 1.0 eV from the measured one and its dE/dP 7 meV per GPa, though a soft crystal's error per GPa can be many times that, and those tests say nothing of a magnet's slopes."}, "notes": ["The slopes leave out spin–orbit coupling, which can change them.", "The remaining notes are on the crystal's structure and ground state.", "In our tests on oxides of divalent Mn or Ni, the gap in r²SCAN with a U was mostly too narrow, by up to 1.8 eV.", "r²SCAN+U can choose the wrong magnetic order, or give one to a crystal that really has none."], "structure": {"cell": {"a": 5.632, "b": 5.738, "c": 9.773, "beta": 124.9}, "sites": [["La", "4e", 0.238, 0.0449, 0.7493], ["Ni", "2a", 0, 0, 0], ["Sn", "2d", 0.5, 0, 0.5], ["O", "4e", 0.1593, 0.2043, 0.4516], ["O", "4e", 0.2471, 0.7087, 0.4502], ["O", "4e", 0.3439, 0.0269, 0.2516]], "relaxed_in": "r²SCAN+U (U = 2.4 eV on Ni)", "starting_structure": "a calculated one from the Alexandria database"}, "values": {"gap_slope_with_pressure_meV_per_GPa": 7.3, "gap_slope_with_log_volume_eV": -1.15, "least_direct_gap_slope_with_log_volume_eV": -1.12, "log_moment_slope_with_log_volume": 0.01, "hydrostatic_bulk_modulus_GPa": 158}, "ground_state": {"method": "r²SCAN+U", "program": "dft", "energy_above_hull_meV_per_atom": 4, "band_gap_eV": 3.7, "band_gap_with_spin_orbit_eV": 3.69, "magnetic_order": "antiferromagnetic"}, "notes_on_the_results": {"notes": ["With 2% less and more volume (steps of 0.02 in ln V), and the shape and atoms relaxed, in the same magnetic order, the pressure changes by +3.29 and −3.01 GPa, which is a bulk modulus of 158 GPa. Each 1% of volume changes a by 0.25%, b by 0.42% and c by 0.30%, and the angles too.", "The r²SCAN+U gap changes by +20 meV when squeezed and by −27 meV when stretched, so dE/d ln V is −1.15 eV and dE/dP is 7.3 meV per GPa.", "The least direct gap changes by +19 meV when squeezed and by −26 meV when stretched, so its dE/d ln V is −1.12 eV and its dE/dP is 7.1 meV per GPa.", "The integral of the spin density's size, which is 0.20 μB per atom, changes by −0.03% when squeezed and by +0.03% when stretched, so d ln m/d ln V is 0.01."]}, "run_times": {"this_property": ["r²SCAN+U relaxation in a fixed cell, 9 runs (40 atoms, 96 k-points, spin-polarised): from 3.3 min to 5.7 min (both of those: 4 steps) on 16 vCPUs (AMD EPYC), summing to 39 min.", "r²SCAN+U single point with band energies, 3 runs (40 atoms, 96 k-points, bands at 56 k-points, spin-polarised): 2.0 to 2.9 min each on 16 vCPUs (AMD EPYC), summing to 7.6 min.", "Together these used 13 vCPU-hours."]}}